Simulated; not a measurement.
{"formula": "Y3Ru2Ga3", "space_group": "Cmcm", "property": "optical response and colour of a metal", "method": {"name": "r²SCAN", "program": "dft", "known_error": "In our tests on 21 metals, its reflectance near 633 nm missed the measured one by 4 percentage points in the median, but by 19 to 28 in copper, TiN and AuAl₂, and in an earlier test by 38 in VN."}, "notes": ["The spectrum is that of independent particles, without local fields or spin–orbit coupling. The free electrons' damping isn't calculated, but taken as 0.1 eV. The transitions between bands are smeared by 0.1 eV, and their lifetimes, which would smooth peaks and dips, are left out.", "A reflectance is a flat surface's at normal incidence, and the colour is that of its mirror reflection in daylight. They and ε are means over polarisations. The film is free-standing and has that mean ε, and the sunlight is AM1.5G. The sphere is far smaller than the wavelength, and a value for a range is a mean over photon energy.", "The lowest plasmon is taken as the first energy at which ε₁ rises through zero with an ε₂ under 2, or under 5 if that zero is sharp. The strongest peak of energy loss can lie far higher. Over 8 eV ε₁ often grazes zero, so the plasmon can be many eV wide, and another zero could have counted. Its energy hasn't been tested against measurement."], "values": {"unscreened_plasma_energy_of_free_electrons_eV": 2.26, "least_unscreened_plasma_energy_over_polarisations_eV": 2.05, "polarisation_of_plasmon_and_onset": "along a", "lowest_plasmon_eV": 14.59, "interband_onset_eV": null, "reflectance_percent": {"450 nm": 47, "550 nm": 52, "633 nm": 57, "650 nm": 57}, "permittivity_at_633_nm": {"ε1": -2.0, "ε2": 22}, "interband_ε2": {"0.5 eV": 60, "0.75 eV": 38, "1 eV": 32, "1.25 eV": 29, "1.5 eV": 28, "2 eV": 21, "3 eV": 13, "5 eV": 6.4}, "plasmonic_quality_−ε1/ε2_at_633_nm": 0.09, "colour_CIELAB": {"L*": 78, "a*": 2, "b*": 5, "C*": 6}, "sunlight_absorbed_by_an_opaque_piece_percent": 45, "daylight_through_a_10_nm_film_percent": 26, "width_of_hyperbolic_range_eV": 0.0, "absorption_of_a_small_sphere_in_water_um2_per_um3": {"400 to 700 nm": 17, "700 to 1350 nm": 4.8}, "mean_interband_ε2_from_800_to_2500_nm": 35}, "structure": {"cell": {"a": 4.441, "b": 10.079, "c": 14.469}, "sites": [["Y", "4c", 0, 0.1149, 0.25], ["Y", "8f", 0, 0.4102, 0.1074], ["Ru", "8f", 0, 0.2845, 0.5839], ["Ga", "4c", 0, 0.8077, 0.25], ["Ga", "8f", 0, 0.1153, 0.045]], "relaxed_in": "r²SCAN", "starting_structure": "a calculated one from the Alexandria database"}, "ground_state": {"method": "r²SCAN", "program": "dft", "energy_above_hull_meV_per_atom": 0, "magnetic_order": "none"}, "notes_on_the_results": {"notes": ["The free electrons' plasma energy is 2.26 eV (2.4 along a, 2.0 along b and 2.3 along c). The plasmon is given for light polarised along a, where the crystal conducts best. That polarisation's ε₁ first rises through zero at 0.62 eV, but with an ε₂ of 38 that is too damped to count as a plasmon. The lowest zero that is sharp, or has little loss, is the plasmon at 14.59 eV.", "For light polarised along a, the ε₂ of the transitions between bands is already over 1 at 0.3 eV, the lowest energy that is looked at, so no onset is given. A clear window, in which it stays under 1 just above the plasmon, is looked for only where the plasmon lies under 5 eV.", "At 633 nm, by axis, ε is −3.8 + 22i along a, 0.76 + 22i along b and −2.9 + 21i along c. Depending on the polarisation, it reflects 59% along a, 54% along b and 57% along c, a contrast of 4 points by the unrounded values.", "The absorption of a small sphere of it in water has no strong, clear peak between 0.5 and 5 eV, but rises to 65 μm² per μm³ by 5 eV. The sphere's plasmon needs ε₁ near −3.5 and a small ε₂.", "From 4.33 eV to 6.33 eV, ε₁ is negative for one polarisation and positive for another, and that is the widest of several such stretches. But to count as hyperbolic it has to be larger in size than ε₂ in both, and no such range is 0.05 eV wide. Within that stretch it comes nearest at 5.04 eV, where ε is 2.2 + 6.3i along a, −2.7 + 6.2i along b and −0.37 + 6.9i along c."]}, "run_times": {"this_property": ["r²SCAN single point with independent-particle optics (16 atoms, 240 k-points, 120-point k-mesh for the optics, 248 bands, k·p interpolation between the k-points): 90 s on 16 vCPUs (AMD EPYC)."]}}